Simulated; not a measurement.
{"formula": "BaCa5Te6", "space_group": "C2/m", "property": "orbital make-up of the electronic states", "method": {"name": "r²SCAN+rVV10, with Löwdin's projections of the states", "program": "our DFT code", "known_error": "In our tests on 61 crystals, our DFT code and VASP agreed within 0.05 eV on a centre and 1 point on a share nine times in ten, but another choice of orbitals often changes a share by 10 to 60% of itself, and typically moves a centre by 0.1 eV, or by 0.3 for an early metal's d and 0.7 for a metal's p."}, "notes": ["Our DFT code projects the states on free atoms' orbitals, made orthogonal by Löwdin's method, and our own script averages over energy, so counts and shares are approximate.", "A shell's centre is the mean energy of the middle 80% of its filled states, over all its element's atoms, and its marks are the means around their 10% and 90% points. Its count includes its share of the bonds, so a formally empty shell has one too.", "Energies are from the valence-band top, and states are counted down to −17 eV. A shell may have gaps between its marks, so its centre is a mean and needn't be a level. Weight in a distant band can pull a mark far out, and the centre too.", "The shares of the highest filled and the lowest empty state are means over any states that are degenerate with them. Those within 0.3 eV can differ, since a flatter band nearby can outweigh that state.", "The rest of the states lies in shells that aren't named, such as most elements' outer s, or in no orbital, as between the atoms. Most metals' empty p shells aren't projected on, so their neighbours' counts and shares take in part of that weight.", "The empty d shells of Ba and Ca are projected on for the shares, and not for the counts.", "The d shells of Ba and Ca are wide enough to take in part of the neighbours' states, so their weight in the filled states can be too high.", "These states are calculated without spin–orbit coupling, which would split Ba 5p and Te 5p.", "The remaining notes are on the crystal's structure and ground state.", "The gap in r²SCAN+rVV10 is typically 20 to 30% too narrow, by our tests.", "With spin–orbit coupling a gap in r²SCAN+rVV10 is usually too narrow, so it needn't be nearer the real one than the gap without."], "structure": {"cell": {"a": 7.926, "b": 13.724, "c": 7.918, "beta": 109.57}, "sites": [["Ba", "2a", 0, 0, 0], ["Ca", "2d", 0, 0.5, 0.5], ["Ca", "4g", 0, 0.3323, 0], ["Ca", "4h", 0, 0.1632, 0.5], ["Te", "4i", 0.2622, 0, 0.7416], ["Te", "8j", 0.2391, 0.3257, 0.7414]], "relaxed_in": "r²SCAN+rVV10", "starting_structure": "a calculated one from the Alexandria database"}, "values": {"filled_shells": {"Ba 5p": {"electrons_per_atom": 6.0, "centre_eV": -12.67, "lower_mark_eV": -12.7, "upper_mark_eV": -11.7}, "Te 5s": {"electrons_per_atom": 1.8, "centre_eV": -9.93, "lower_mark_eV": -10.3, "upper_mark_eV": -9.7}, "Te 5p": {"electrons_per_atom": 5.4, "centre_eV": -1.53, "lower_mark_eV": -2.6, "upper_mark_eV": -0.7}}, "shares_within_0.3_eV_of_the_valence_band_top_percent": {"Te 5p": 93, "Ca 3d": 4, "Ba 5d": 1, "the rest": 2}, "shares_within_0.3_eV_of_the_conduction_band_bottom_percent": {"Ca 3d": 67, "Ba 5d": 24, "Te 5p": 2, "the rest": 7}, "shares_of_the_highest_filled_state_percent": {"Te 5p": 98, "Ca 3d": 1, "the rest": 2}, "shares_of_the_lowest_empty_state_percent": {"Ca 3d": 68, "Ba 5d": 26, "the rest": 6}}, "ground_state": {"method": "r²SCAN+rVV10", "program": "our DFT code", "energy_above_hull_meV_per_atom": 25, "magnetic_order": "none"}, "notes_on_the_results": {"notes": ["The highest energy at which Ba 5p holds most of the states is −12.64 eV, and the next band begins 2.00 eV above that."]}, "run_times": {"this_property": ["Our DFT code, r²SCAN+rVV10 single point with density of states, 2 runs (12 atoms, 4×4×4 k-mesh, 648-point k-mesh for the density of states): 46 to 50 s each on 16 vCPUs (AMD EPYC).", "Of these, the runs added for the analysis of the shells (methods run: r²SCAN+rVV10) used 13 vCPU-minutes.", "Of these, the runs added for the analysis of the band edges (methods run: r²SCAN+rVV10) used 12 vCPU-minutes.", "A calculation may also rest on runs that weren't added for it."]}}